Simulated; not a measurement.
{"formula": "C10H6Br6HgN2", "space_group": "C2/m", "property": "electric field gradients and quadrupole couplings", "method": {"name": "r²SCAN+rVV10", "program": "dft", "known_error": "These runs use's own PAW data, which differ from the ground state's."}, "notes": ["The gradients are for atoms at rest. Vzz is the tensor's principal value of largest size. A coupling is the size of eQVzz/h, for the isotope's tabulated quadrupole moment Q (Stone, IAEA, INDC(NDS)-0833, 2021). A site's number counts its element's sites in the structure's order.", "Spin–orbit coupling is left out, which can move the gradients at and beside Hg. In our tests it moved some heavy elements' by next to nothing, and Bi's in Bi₂Se₃ by over half.", "Our tests had no ²H, and no ¹⁴N in a molecule. Where water or a CH₃, NH₃ or NH₄ group turns, a measured coupling is an average, and can be far smaller.", "The remaining notes are on the crystal's structure and ground state.", "The gap in r²SCAN+rVV10 is typically 20 to 30% too narrow, by our tests."], "caution": "Some of these results are doubtful; see the notes after them.", "structure": {"cell": {"a": 20.134, "b": 20.606, "c": 3.912, "beta": 100.02}, "sites": [["Hg", "2a", 0, 0, 0], ["Hg", "2b", 0, 0.5, 0], ["C", "4g", 0, 0.2463, 0], ["C", "4i", 0.2503, 0, 0.88], ["C", "8j", 0.0537, 0.3488, 0.1653], ["C", "8j", 0.0548, 0.2815, 0.1687], ["C", "8j", 0.1548, 0.0563, 0.0324], ["C", "8j", 0.218, 0.0574, 0.9361], ["N", "4g", 0, 0.3809, 0], ["N", "4i", 0.1244, 0, 0.0737], ["H", "4g", 0, 0.1938, 0], ["H", "4i", 0.2987, 0, 0.7945], ["H", "8j", 0.0955, 0.3776, 0.2967], ["H", "8j", 0.1278, 0.1004, 0.0712], ["Br", "4h", 0, 0.0959, 0.5], ["Br", "4i", 0.3994, 0, 0.4221], ["Br", "8j", 0.1316, 0.2376, 0.406], ["Br", "8j", 0.2399, 0.3626, 0.1288]], "relaxed_in": "r²SCAN+rVV10", "starting_structure": "a measured one from the Crystallography Open Database"}, "values": {"sites": {"Hg1": {"Vzz_1e21_V_per_m2": -1.61, "asymmetry": 0.42, "Vzz_axis": "towards a neighbouring N", "isotope": "201Hg", "quadrupole_coupling_size_MHz": 15.0, "highest_NQR_line_MHz": 7.74}, "Hg2": {"Vzz_1e21_V_per_m2": 7.67, "asymmetry": 0.52, "Vzz_axis": "at 90° to its shortest bond (to N)", "isotope": "201Hg", "quadrupole_coupling_size_MHz": 71.8, "highest_NQR_line_MHz": 37.5}, "C1": {"Vzz_1e21_V_per_m2": 3.48, "asymmetry": 0.3}, "C2": {"Vzz_1e21_V_per_m2": 3.51, "asymmetry": 0.29}, "C3": {"Vzz_1e21_V_per_m2": 2.88, "asymmetry": 0.86}, "C4": {"Vzz_1e21_V_per_m2": -3.36, "asymmetry": 0.33}, "C5": {"Vzz_1e21_V_per_m2": 2.82, "asymmetry": 0.8}, "C6": {"Vzz_1e21_V_per_m2": -3.35, "asymmetry": 0.41}, "N1": {"Vzz_1e21_V_per_m2": -6.88, "asymmetry": 0.28, "isotope": "14N", "quadrupole_coupling_size_MHz": 3.4, "highest_NQR_line_MHz": 2.79}, "N2": {"Vzz_1e21_V_per_m2": -7.18, "asymmetry": 0.26, "isotope": "14N", "quadrupole_coupling_size_MHz": 3.55, "highest_NQR_line_MHz": 2.89}, "H1": {"Vzz_1e21_V_per_m2": 2.65, "asymmetry": 0.07, "isotope": "2H", "quadrupole_coupling_size_MHz": 0.183, "highest_NQR_line_MHz": 0.141}, "H2": {"Vzz_1e21_V_per_m2": 2.63, "asymmetry": 0.07, "isotope": "2H", "quadrupole_coupling_size_MHz": 0.182, "highest_NQR_line_MHz": 0.139}, "H3": {"Vzz_1e21_V_per_m2": 2.61, "asymmetry": 0.09, "isotope": "2H", "quadrupole_coupling_size_MHz": 0.18, "highest_NQR_line_MHz": 0.139}, "H4": {"Vzz_1e21_V_per_m2": 2.65, "asymmetry": 0.09, "isotope": "2H", "quadrupole_coupling_size_MHz": 0.183, "highest_NQR_line_MHz": 0.141}, "Br1": {"Vzz_1e21_V_per_m2": -20.8, "asymmetry": 0.16, "isotope": "79Br", "quadrupole_coupling_size_MHz": 155, "highest_NQR_line_MHz": 78.0}, "Br2": {"Vzz_1e21_V_per_m2": -19.2, "asymmetry": 0.34, "isotope": "79Br", "quadrupole_coupling_size_MHz": 143, "highest_NQR_line_MHz": 73.1}, "Br3": {"Vzz_1e21_V_per_m2": 77.3, "asymmetry": 0.08, "isotope": "79Br", "quadrupole_coupling_size_MHz": 577, "highest_NQR_line_MHz": 289}, "Br4": {"Vzz_1e21_V_per_m2": 77.0, "asymmetry": 0.09, "isotope": "79Br", "quadrupole_coupling_size_MHz": 575, "highest_NQR_line_MHz": 288}}}, "ground_state": {"method": "r²SCAN+rVV10", "program": "dft", "energy_above_hull_meV_per_atom": 281, "magnetic_order": "none"}, "notes_on_the_results": {"notes": ["We haven't compared a gradient at Hg1 and Hg2 with measurement, so the known error doesn't cover it.", "Where the asymmetry is near 1, Vzz's sign and axis say little.", "The remaining notes are on the crystal's structure and ground state.", "Its volume ends 6% smaller than in the measured structure from which it began. The calculation leaves out thermal and zero-point expansion.", "The crystal's relaxation began in space group P-1 with 50 atoms in the primitive cell, and ended within 0.03 Å of the higher symmetry of space group C2/m."]}, "run_times": {"this_property": ["r²SCAN+rVV10 single point with electric field gradients (50 atoms, 56 k-points): 33 s on 4 vCPUs (AMD EPYC)."]}}